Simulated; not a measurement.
{"formula": "Zr2Br3Cl", "space_group": "Pmn2_1", "property": "relaxed structure and formation energy", "method": {"name": "r²SCAN+rVV10", "program": "dft", "known_error": "On layered crystals in our tests, it missed measured formation enthalpies by 0.08 eV per atom and volumes by 1.9% on average. Its competing phases and elements may have used any of our builds. Put on one zero, their energies agreed within 0.13 meV per atom in nine of ten, but about one magnetic run in fifty ended in another state."}, "notes": ["The hull is built from a list of measured and predicted phases of these elements, in the same method. Most of those were relaxed by a learned potential and then loosely by DFT, which in a few left the potential's cell as it was.", "In our tests the cohesive energies of 22 transition metals missed by 0.4 eV per atom on average, and a compound carries its elements' errors in proportion.", "A label such as Zr1 counts that element's sites, in the structure's order.", "The formation energy is relative to ω-Zr (lower in r²SCAN+rVV10 than its usual form), solid Br₂ and Cl₂ molecules.", "Our list of phases has no other structure of this formula, so none was compared."], "caution": "Some of these results are doubtful; see the notes after them.", "structure": {"cell": {"a": 3.441, "b": 6.351, "c": 13.803}, "sites": [["Zr", "2a", 0, 0.0097, 0], ["Zr", "2a", 0, 0.5941, 0.4936], ["Br", "2a", 0, 0.2178, 0.382], ["Br", "2a", 0, 0.2872, 0.8484], ["Br", "2a", 0, 0.8733, 0.6454], ["Cl", "2a", 0, 0.6316, 0.0985]], "relaxed_in": "r²SCAN+rVV10", "before_relaxation": {"source": "a calculated one, made by putting other elements into a structure from the Materials Project or the Crystallography Open Database and relaxing it with the learned potential PET-OMat", "space_group": "Pmn2_1", "cell": {"a": 3.47, "b": 6.386, "c": 15.828}, "sites": [["Zr", "2a", 0, 0.0339, 0], ["Zr", "2a", 0, 0.569, 0.4944], ["Br", "2a", 0, 0.1904, 0.3955], ["Br", "2a", 0, 0.3136, 0.8684], ["Br", "2a", 0, 0.8506, 0.6267], ["Cl", "2a", 0, 0.6552, 0.0857]]}}, "values": {"formation_energy_eV_per_atom": -1.623, "energy_above_hull_meV_per_atom": 23, "cohesive_energy_eV_per_atom": 4.58, "band_gap_eV": 0.62, "gap_is_direct": true, "least_direct_gap_eV": 0.62, "density_g_per_cm3": 5.04, "volume_Å3_per_atom": 25.14, "magnetic_order": "none", "dimensions_of_bonding": 2, "is_polar": true, "nearest_neighbours_Å": {"Zr–Cl": 2.67, "Zr–Br": 2.74}, "neighbours": {"Zr1": "5 Br (1 at 2.74, 2 at 2.75 and 2 at 2.77 Å), 1 Cl at 2.76 Å and 4 Zr (2 at 3.05 and 2 at 3.44 Å) [ZrBr₅Cl octahedron, angles 77 to 113°]", "Zr2": "2 Cl at 2.67 Å, 4 Br (3 at 2.75 and 1 at 2.84 Å) and 4 Zr (2 at 3.05 and 2 at 3.44 Å) [ZrCl₂Br₄ octahedron, angles 78 to 112°]", "Br1": "3 Zr (2 at 2.77 and 1 at 2.84 Å)", "Br2": "3 Zr (1 at 2.74 and 2 at 2.75 Å)", "Br3": "3 Zr at 2.75 Å", "Cl": "3 Zr (2 at 2.67 and 1 at 2.76 Å)"}, "lowest_mixture_of_other_formulas": [{"formula": "ZrBr2", "space_group": "R3m", "share_of_atoms": 0.75, "formation_energy_eV_per_atom": -1.515, "structure_is_from": "our own calculations"}, {"formula": "ZrCl2", "space_group": "R3m", "share_of_atoms": 0.25, "formation_energy_eV_per_atom": -2.04, "structure_is_from": "the Materials Project"}], "energy_above_that_mixture_meV_per_atom": 23}, "notes_on_the_results": {"notes": ["DFT reaches this structure both by itself and after a learned potential has taken the relaxation's first steps. No distortion of lower symmetry was looked for, except any that an order of spins or orbitals brings, so the crystal may be unstable against one.", "With a gap as narrow as this crystal's, r²SCAN+rVV10 can put the wrong valley lowest, as it does in Ge.", "Through its 5 Br and 1 Cl, Zr1 shares edges with 6 Zr. Through its 4 Br and 2 Cl, Zr2 shares edges with 6 Zr.", "The strongest bonds, judged by their lengths, form layers, and the shortest contact between those is Br–Br at 3.74 Å.", "No lower state came from starting with parallel or opposed spins.", "The band gap is direct, at a point near k = (0.18, 0, 0). Here k is in the reciprocal axes of the conventional cell.", "At its size, the gap in r²SCAN+rVV10 is typically 20 to 40% too narrow, by our tests, and can be under half the real one."]}, "run_times": {"relaxation_and_ground_state": ["The learned potential PET-MAD, first guess at the structure, which DFT may not use (12 atoms): 15 s on 4 vCPUs (AMD EPYC).", "r²SCAN+rVV10 single point, 6 runs (12 atoms): from 10 s (40 k-points, light settings) to 28 s (128 k-points) on 4 vCPUs (Intel Xeon), summing to 2.1 min.", "r²SCAN+rVV10 relaxation, 2 runs (12 atoms): 14 s (140 k-points, 2 steps) and 15 s (56 k-points, 8 steps) on 16 vCPUs (Intel Xeon).", "r²SCAN+rVV10 relaxation, 2 runs (12 atoms, 30 k-points): 22 s (8 steps) and 32 s (6 steps) on 4 vCPUs (Intel Xeon).", "r²SCAN+rVV10 single point with band energies (12 atoms, 80 k-points, bands at 110 k-points): 15 s on 16 vCPUs (Intel Xeon).", "r²SCAN+rVV10 single point with band energies, 2 runs (12 atoms, 80 k-points): 20 s (bands at 10 k-points) and 23 s (bands at 19 k-points) on 4 vCPUs (Intel Xeon).", "Together these used 28 vCPU-minutes."]}}